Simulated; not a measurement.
{"formula": "Na3ScU2N6", "space_group": "C2/m", "property": "band gap", "method": {"name": "HSE06, without phonons or spin–orbit coupling, but for the values that name the coupling", "program": "dft", "known_error": "In our three tests on gaps that end in an empty f level, HSE06 without spin–orbit coupling lay 0 to 1.1 eV above the measured optical gap."}, "notes": ["HSE06's band edges were sought on its k-mesh, at points where the ground state's bands lie at or near their edges, and where its own levels pointed to a narrower gap. So a place that symmetry doesn't fix is usually taken from those bands, and is only rough.", "The change that spin–orbit coupling makes to the gap is from HSE06 made self-consistent with it.", "Coordinates of k are in the reciprocal axes of the conventional cell.", "The remaining notes are on the crystal's structure and ground state.", "In our tests against measurement, r²SCAN bound U₂N₃ too strongly, by 0.12 to 0.15 eV per atom, though it had UN's formation energy right."], "values": {"band_gap_eV": 2.62, "gap_type": "indirect", "valence_top_at": "near k = (0.19, 1, −0.36)", "conduction_bottom_at": "near k = (0, 0.4, 0.5)", "least_direct_gap_eV": 2.76, "least_direct_gap_at": "near k = (0.19, 1, −0.36)", "band_gap_with_spin_orbit_eV": 2.37, "least_direct_gap_with_spin_orbit_eV": 2.54}, "structure": {"cell": {"a": 5.884, "b": 10.198, "c": 5.927, "beta": 109.3}, "sites": [["Na", "2a", 0, 0, 0], ["Na", "4g", 0, 0.3381, 0], ["Sc", "2d", 0, 0.5, 0.5], ["U", "4h", 0, 0.1668, 0.5], ["N", "4i", 0.2166, 0, 0.6869], ["N", "8j", 0.235, 0.3272, 0.6856]], "relaxed_in": "r²SCAN", "starting_structure": "a calculated one from the Alexandria database"}, "ground_state": {"method": "r²SCAN", "program": "dft", "energy_above_hull_meV_per_atom": 0, "band_gap_eV": 1.39, "band_gap_with_spin_orbit_eV": 1.17, "magnetic_order": "none"}, "run_times": {"this_property": ["HSE06 single point with band energies, 2 runs (12 atoms): 21 s (3×3×3 k-mesh, bands at 4 k-points) and 2.6 min (100 k-points, bands at 5 k-points) on 16 vCPUs.", "HSE06+SOC single point with band energies (12 atoms, 3×3×3 k-mesh, bands at 4 k-points): 1.8 min on 16 vCPUs (AMD EPYC).", "Together these used 75 vCPU-minutes."]}}